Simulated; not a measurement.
{"formula": "Ba2ZnIn3", "space_group": "Cm", "property": "plasma frequency and Fermi velocity", "method": {"name": "r²SCAN", "program": "The DFT code and BoltzTraP2 26.3.1", "known_error": "In our tests on 28 metals, its plasma frequencies missed the measured ones by 13% in the median and were mostly too high, most of all in the magnets Fe and FeSn, at 1.7 and 2.6 times the measured."}, "notes": ["BoltzTraP2 interpolated the bands from 2295 irreducible k-points. The sums over the Fermi surface are at 300 K, without spin–orbit coupling. The plasma frequency is Drude's, unscreened. All electrons are taken to have one mean free path λ, which isn't calculated. Correlations that make electrons heavier are left out."], "values": {"plasma_frequency_eV": 2.92, "rms_fermi_velocity_1e5_m_per_s": 4.84, "resistivity_times_mean_free_path_1e-16_ohm_m2": 29.7, "lowest_plasma_frequency_eV": 2.67, "highest_plasma_frequency_eV": 3.29, "resistivity_times_mean_free_path_along_best_axis_1e-16_ohm_m2": 23.4, "resistivity_times_mean_free_path_along_worst_axis_1e-16_ohm_m2": 35.7}, "structure": {"cell": {"a": 12.029, "b": 5.131, "c": 8.532, "beta": 135.03}, "sites": [["Ba", "2a", 0, 0, 0], ["Ba", "2a", 0.1038, 0, 0.6036], ["Zn", "2a", 0.3846, 0, 0.5588], ["In", "2a", 0.3907, 0, 0.2138], ["In", "2a", 0.7012, 0, 0.01], ["In", "2a", 0.7219, 0, 0.4019]], "relaxed_in": "r²SCAN", "starting_structure": "a calculated one from the Alexandria database"}, "ground_state": {"method": "r²SCAN", "program": "dft", "energy_above_hull_meV_per_atom": 16, "magnetic_order": "none"}, "notes_on_the_results": {"notes": ["The plasma frequency is 3.29 eV along b, 2.77 at 7° from a and 2.67 at 7° from the normal to the ab plane, with a root mean square of 2.92. On their own k-mesh, these sums have 0.43 states per eV and atom at the Fermi level.", "The resistivity times λ is 23.4 × 10⁻¹⁶ Ω m² along b, 33.0 at 4° from a and 35.7 at 4° from the normal to the ab plane, with a harmonic mean of 29.7."]}, "run_times": {"this_property": ["r²SCAN single point with band energies (6 atoms, 256 k-points, bands at 112 k-points): 37 s on 4 vCPUs (AMD EPYC).", "r²SCAN single point with band energies, 6 runs (6 atoms, 256 k-points): from 15 s (bands at 328 k-points) to 63 s (bands at 2,295 k-points) on 16 vCPUs (AMD EPYC), summing to 2.7 min.", "BoltzTraP2, band interpolation and Boltzmann transport, 4 runs (6 atoms, 4 bands): from 5 s (112 irreducible k-points) to 31 s (2,295 irreducible k-points) on 4 vCPUs (AMD EPYC), summing to 51 s.", "Together these used 49 vCPU-minutes."]}}